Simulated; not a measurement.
{"formula": "Rb2K3AgP2", "space_group": "P6_3/mmc", "property": "relaxed structure and formation energy", "method": {"name": "r²SCAN+rVV10", "program": "dft"}, "notes": ["A learned potential took the relaxation's first steps, and DFT finished it. No distortion of lower symmetry was looked for, except any that an order of spins or orbitals brings, so the crystal may be unstable against one.", "The hull is built from a list of measured and predicted phases of these elements, in the same method. Most of those were relaxed by a learned potential and then loosely by DFT, which in a few left the potential's cell as it was.", "In our tests the cohesive energies of 22 transition metals missed by 0.4 eV per atom on average, and a compound carries its elements' errors in proportion.", "A label such as K1 counts that element's sites, in the structure's order.", "The formation energy is relative to bcc Rb, bcc K, fcc Ag and black P (measured enthalpies usually start from red P or else from white P, which lies higher).", "Our list of phases has no other structure of this formula, so none was compared."], "caution": "Some of these results are doubtful; see the notes after them.", "values": {"formation_energy_eV_per_atom": -0.361, "energy_above_hull_meV_per_atom": 25, "cohesive_energy_eV_per_atom": 2.2, "band_gap_eV": 0.65, "gap_is_direct": false, "least_direct_gap_eV": 0.84, "density_g_per_cm3": 2.81, "volume_Å3_per_atom": 33.82, "magnetic_order": "none", "dimensions_of_bonding": 3, "is_polar": false, "nearest_neighbours_Å": {"Ag–P": 2.41, "K–P": 3.18, "K–Ag": 3.34, "Rb–P": 3.36}, "neighbours": {"Rb": "3 P at 3.36 Å, 6 K (3 at 3.76 and 3 at 3.90 Å) and 3 Ag at 3.90 Å", "K1": "3 Ag at 3.34 Å, 2 K at 3.74 Å and 6 Rb at 3.90 Å", "K2": "4 P (1 at 3.18 and 3 at 3.60 Å), 4 K (1 at 3.74 and 3 at 3.82 Å) and 3 Rb at 3.76 Å [KP₄ tetrahedron, uneven bonds]", "Ag": "2 P at 2.41 Å (180° apart) and 3 K at 3.34 Å", "P": "1 Ag at 2.41 Å, 4 K (1 at 3.18 and 3 at 3.60 Å) and 3 Rb at 3.36 Å [distorted PAgK₄Rb₃ cube]"}, "lowest_mixture_of_other_formulas": [{"formula": "K2AgP", "space_group": "Cmcm", "share_of_atoms": 0.5, "formation_energy_eV_per_atom": -0.438, "structure_is_from": "the Materials Project"}, {"formula": "Rb2KP", "space_group": "P6_3/mmc", "share_of_atoms": 0.5, "formation_energy_eV_per_atom": -0.334, "structure_is_by_analogy": true}], "energy_above_that_mixture_meV_per_atom": 25}, "structure": {"cell": {"a": 5.787, "c": 18.66}, "sites": [["Rb", "4e", 0, 0, 0.1419], ["K", "2c", "1/3", "2/3", 0.25], ["K", "4f", "1/3", "2/3", 0.0495], ["Ag", "2d", "1/3", "2/3", 0.75], ["P", "4f", "1/3", "2/3", 0.6209]], "relaxed_in": "r²SCAN+rVV10", "before_relaxation": {"source": "a calculated one, made by putting other elements into a structure from the Materials Project or the Crystallography Open Database and relaxing it with the learned potential PET-OMat", "space_group": "P6_3/mmc", "cell": {"a": 5.908, "c": 18.975}, "sites": [["Rb", "4e", 0, 0, 0.1384], ["K", "2c", "1/3", "2/3", 0.25], ["K", "4f", "1/3", "2/3", 0.0478], ["Ag", "2d", "1/3", "2/3", 0.75], ["P", "4f", "1/3", "2/3", 0.6217]]}}, "notes_on_the_results": {"notes": ["With a gap as narrow as this crystal's, r²SCAN+rVV10 can put the wrong valley lowest, as it does in Ge.", "No moments survive from a start with parallel spins.", "The band gap is indirect, from M to Γ. The least direct gap lies at Γ.", "At its size, the gap in r²SCAN+rVV10 is typically 20 to 40% too narrow, by our tests, and can be under half the real one."], "on_the_method": {"known_error": "On compounds with a large volume per atom in our tests, it missed measured formation enthalpies by 0.06 eV per atom and volumes by 1.7% on average. Its competing phases and elements may have used any of our builds. Put on one zero, their energies agreed within 0.13 meV per atom in nine of ten, but about one magnetic run in fifty ended in another state."}}, "run_times": {"relaxation_and_ground_state": ["The learned potential PET-MAD, first guess at the structure, which DFT may not use (16 atoms): 14 s on 4 vCPUs (AMD EPYC).", "r²SCAN+rVV10 single point, 3 runs (16 atoms): from 34 s (96 k-points) to 42 s (32 k-points, spin-polarised) on 4 vCPUs (Intel Xeon), summing to 1.9 min.", "r²SCAN+rVV10 relaxation (16 atoms, 50 k-points, 5 steps): 20 s on 16 vCPUs (Intel Xeon).", "r²SCAN+rVV10 single point with band energies, 2 runs (16 atoms, 54 k-points): 6 s (bands at 45 k-points) and 10 s (bands at 18 k-points) on 16 vCPUs.", "Together these used 18 vCPU-minutes."]}}